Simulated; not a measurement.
{"formula": "SrReCl6", "space_group": "R-3", "property": "effective masses", "method": {"name": "r²SCAN+rVV10 without spin–orbit coupling or phonons, as the bare bands' conductivity masses, averaged over each edge's carriers at 300 K", "program": "The DFT code and BoltzTraP2 26.3.1"}, "notes": ["A carrier's mass is the harmonic mean over directions.", "The distance to the next band is the least at one k-point, among the states within 0.1 eV of the edge.", "The masses are averaged over magnetic domains.", "Spin–orbit coupling on its heavy atoms can change the masses markedly.", "The moments are held in their order, which a real crystal may have lost at 300 K. Another order, even of nearly the same energy, can halve or double a heavy mass.", "The remaining notes are on the crystal's structure and ground state.", "Without a U, the gap in r²SCAN+rVV10 of a compound with moments on an open d shell can be several times too narrow.", "With spin–orbit coupling a gap in r²SCAN+rVV10 is usually too narrow, so it needn't be nearer the real one than the gap without.", "The magnetic orders were compared without spin–orbit coupling, which is strong on Re, and can change which is lowest.", "r²SCAN+rVV10 can choose the wrong magnetic order, or give one to a crystal that really has none."], "caution": "Some of these results are doubtful; see the notes after them.", "values": {"electron_mass_mₑ": 5.1, "electron_masses_by_direction_mₑ": {"in the ab plane": 5.6, "along c": 4.2}, "electron_density_of_states_mass_mₑ": 5.5, "effective_density_of_conduction_states_at_300_K_per_cm3": 3.3e+20, "distance_to_the_next_conduction_band_of_its_spin_eV": 0.01, "hole_mass_mₑ": 4.6, "hole_masses_by_direction_mₑ": {"in the ab plane": 5.0, "along c": 4.0}, "hole_density_of_states_mass_mₑ": 4.7, "effective_density_of_valence_states_at_300_K_per_cm3": 2.5e+20, "distance_to_the_next_valence_band_of_its_spin_eV": 0.06}, "structure": {"cell": {"a": 6.38, "c": 17.845}, "sites": [["Sr", "3a", 0, 0, 0], ["Re", "3b", 0, 0, 0.5], ["Cl", "18f", 0.0117, 0.3859, 0.0909]], "relaxed_in": "r²SCAN+rVV10", "starting_structure": "a calculated one from the Alexandria database"}, "ground_state": {"method": "r²SCAN+rVV10", "program": "dft", "energy_above_hull_meV_per_atom": 22, "magnetic_order": "antiferromagnetic"}, "notes_on_the_results": {"notes": ["The magnetic cell is twice as large as the crystal's primitive cell. That folds the bands, so the next band can be the same one, brought from another wavevector."], "on_the_method": {"known_error": "We have no test on magnets or on bands as narrow as its electrons' and holes', whose masses depend strongly on the functional, and whose real carriers often hop as small polarons."}}, "run_times": {"this_property": ["r²SCAN+rVV10 single point with band energies, 5 runs (16 atoms, 108 k-points, spin-polarised): from 26 s to 57 s (both of those: bands at 71 k-points) on 16 vCPUs (Intel Xeon), summing to 3.5 min.", "BoltzTraP2, band interpolation and Boltzmann transport (16 atoms, 12 bands, 398 irreducible k-points): 5 s on 4 vCPUs (AMD EPYC).", "Together these used 57 vCPU-minutes."]}}